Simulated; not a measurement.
{"formula": "Ca2EuI6", "space_group": "C2/m", "property": "magnetic ordering temperature, exchange couplings and magnons", "method": {"name": "r²SCAN+U (U = 5.4 eV on Eu) linear response, with a classical Monte Carlo", "program": "The DFT code and UppASD 6.0.2", "known_error": "It gave 0.5 to 2.9 times the measured one, and came within a quarter for none."}, "notes": ["These values belong to the calculated collinear order, which may well not be the real one, and another order would have others.", "The spins are turned slightly, with all the electrons free to relax, and the energy is mapped on E = −Σ J e·e over pairs of unit vectors, so a positive J favours parallel spins.", "The model leaves out anisotropy, which can hold a collinear order against a small gain.", "The Curie–Weiss temperature is much rougher than an ordering temperature, and can have the wrong sign where couplings compete.", "A coupling's neighbours are the number of such pairs that an atom of its first site has, on average.", "With the same couplings, quantum spins S would have mean-field and Curie–Weiss temperatures (S + 1)/S times as large as these classical ones.", "The model leaves out the spins' dipolar energy, which matters where they order at a few kelvin.", "With a U the couplings and magnons may still be too strong. Classical spins order too low, which can hide that in the temperature.", "The values leave out spin–orbit coupling.", "The remaining notes are on the crystal's structure and ground state.", "r²SCAN can make the volume of a compound of divalent Eu 5% too small.", "r²SCAN puts europium's filled 4f states too high, so the real gap may be much wider than r²SCAN's.", "With spin–orbit coupling a gap in r²SCAN+rVV10 is usually too narrow, so it needn't be nearer the real one than the gap without.", "r²SCAN+rVV10 can choose the wrong magnetic order, or give one to a crystal that really has none."], "caution": "Some of these results are doubtful; see the notes after them.", "values": {"curie_temperature_K": null, "mean_field_temperature_K": null, "curie_weiss_temperature_K": 2.7, "model_keeps_the_order": false, "magnon_bandwidth_meV": null, "mean_spins_with_what_they_induce_μB": {"Eu": 7.0}, "chief_couplings": [{"pair": "Eu–Eu", "distance_Å": 4.53, "neighbours": 2, "J_meV": 0.37}, {"pair": "Eu–Eu", "distance_Å": 8.77, "neighbours": 2, "J_meV": -0.01}]}, "structure": {"cell": {"a": 19.144, "b": 4.527, "c": 8.771, "beta": 100.16}, "sites": [["Ca", "4i", 0.3323, 0, 0.6636], ["Eu", "2a", 0, 0, 0], ["I", "4i", 0.1713, 0, 0.0896], ["I", "4i", 0.1664, 0, 0.5841], ["I", "4i", 0.4986, 0, 0.7382]], "relaxed_in": "r²SCAN+rVV10", "starting_structure": "a guess, made by putting other elements into another crystal's structure, and relaxing or resizing it with learned potentials"}, "ground_state": {"method": "r²SCAN+rVV10", "program": "dft", "energy_above_hull_meV_per_atom": 7, "magnetic_order": "ferromagnetic", "kind_of_order_is_decided_in_this_method": false}, "notes_on_the_results": {"notes": ["Europium's couplings are weak, so they can be sensitive to the PAW data, to the U, and to the orbitals on which that acts, which here are orthogonalised pseudo-atomic ones.", "In this calculation it is an insulator.", "All of one atom's couplings add up to: Eu +0.70 meV. The model fades them out between 7 and 14 Å, and each sum is of the faded ones, though the chief couplings are given whole.", "Cooled in UppASD, the model ends in a spiral or canted state, 0.03 meV per spin below this order. That gain is 7.7% of the cooled state's energy. In that state the Eu–Eu pairs at 8.77 Å that are parallel in this order have a mean cosine of −1.00, and the Eu–Eu pairs at 9.87 Å that are parallel in this order have a mean cosine of −1.00.", "In a classical Monte Carlo (UppASD) the cooled state orders at 0.55 K, against 2.9 K in mean field. Since that state isn't the collinear order that was calculated, neither of its temperatures is given as a value. In one direction its order has next to no stiffness, since its layers or chains are hardly coupled or since couplings cancel, and a lone layer or chain of such spins never quite orders. So the Monte Carlo's figure is only an estimate: the temperature at which the order spreads across the finite sample that was simulated, or across one of its layers. Whether and where the real crystal orders would depend on its anisotropy and on quantum fluctuations, which are left out.", "The response is on a k-mesh of 64 points, with a smearing of 0.05 eV.", "The remaining notes are on the crystal's structure and ground state.", "The magnetic order is undecided, since the lowest states are too close to rank with confidence.", "The gap depends on the order: in r²SCAN+rVV10 and on the same k-points, another state, with opposed spins and no net moment, has a gap that is 0.09 eV wider."]}, "run_times": {"this_property": ["r²SCAN+U single point (9 atoms, 36 k-points, spin-polarised, light settings): 18 s on 4 vCPUs (Intel Xeon).", "r²SCAN+U single point with exchange couplings (9 atoms, 64 k-points, spin-polarised): 12 min on 4 vCPUs (Intel Xeon).", "UppASD, classical Heisenberg Monte Carlo temperature scan with the model's ground state (1 spin and 16 couplings per cell, supercells of some thousands of spins): 2.3 min on 2 vCPUs (AMD EPYC).", "Together these used 52 vCPU-minutes."]}}